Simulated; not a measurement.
{"formula": "La3Ta2N5Se2", "space_group": "I4/mmm", "property": "Bader charges", "method": {"name": "r²SCAN, with Bader's analysis of the density", "program": "our DFT code", "known_error": "In our tests on over 100 crystals, our DFT code's and VASP's mean charges of an element differed by 0.01 e in the median, and by about 0.3 e at most, in perchlorates, where our DFT code's match a calculation with all the electrons."}, "notes": ["Sites are numbered by element in the order of the structure's list, and are given only where an element's atoms differ by 0.05 e or more.", "A Bader charge is not an oxidation state: in a salt it's usually smaller, and in an alloy it also counts how the atoms share the space.", "Our own script averages the atoms' charges, and gives any maximum of the density on a bond between two like atoms of a non-metal or metalloid to those atoms.", "The values leave out spin–orbit coupling.", "The remaining notes are on the crystal's structure and ground state.", "With spin–orbit coupling a gap in r²SCAN is usually too narrow, so it needn't be nearer the real one than the gap without."], "caution": "The crystal's structure or ground state is in some doubt; see the notes after the results.", "values": {"mean_charges_e": {"La": 1.93, "Ta": 2.57, "N": -1.7, "Se": -1.22}, "charges_of_unlike_sites_e": {"La1": 1.99, "La2": 1.9}, "mean_basin_volumes_Å3": {"La": 19.2, "Ta": 9.9, "N": 13.4, "Se": 29.4}}, "structure": {"cell": {"a": 4.118, "c": 23.997}, "sites": [["La", "2a", 0, 0, 0], ["La", "4e", 0, 0, 0.1604], ["Ta", "4e", 0, 0, 0.4189], ["N", "2b", 0, 0, 0.5], ["N", "8g", 0, 0.5, 0.0886], ["Se", "4e", 0, 0, 0.2983]], "relaxed_in": "r²SCAN", "starting_structure": "a calculated one from the Alexandria database"}, "ground_state": {"method": "r²SCAN", "program": "our DFT code", "energy_above_hull_meV_per_atom": 0, "magnetic_order": "none"}, "notes_on_the_results": {"notes": ["The remaining notes are on the crystal's structure and ground state.", "In r²SCAN, a gap as narrow as this crystal's is often half the real one, or less."]}, "run_times": {"this_property": ["Our DFT code, r²SCAN single point with Bader charges (12 atoms, 243 k-points): 21 s on 4 vCPUs (AMD EPYC)."]}}